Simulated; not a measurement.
{"formula": "Cs7Au5O2", "space_group": "Immm", "property": "large polarons", "method": {"name": "r²SCAN, by Fröhlich's model and Feynman's solution of it, from the band masses, the Born charges and the vibrations at Γ", "program": "dft", "known_error": "In our tests on six simple semiconductors and halides, the electrons' coupling lay within 20% of the value that follows from measurements in five (listed by Devreese, arXiv:cond-mat/0004497) and was half of it in CuCl (whose measured phonon we took from memory), and holes, edges of d or f bands and compounds of Pb, Bi or Po weren't tested."}, "notes": ["Spin–orbit coupling is left out. Where an edge is made of the levels of Au, other than s levels, it can change that carrier's mass severalfold, and the other values change with the mass.", "Masses are in electron masses, at the polar phonons' energy from each band edge, and α is the Fröhlich coupling. The model leaves out short-range forces, which can trap a carrier whatever its α.", "Here k is in the reciprocal vectors of the cell that is given.", "The remaining notes are on the crystal's structure and ground state.", "In an intermetallic compound, boride, carbide or silicide of a transition metal, the gap in r²SCAN can be too wide as well as too narrow.", "With spin–orbit coupling a gap in r²SCAN is usually too narrow, so it needn't be nearer the real one than the gap without."], "caution": "Some of these results are doubtful; see the notes after them.", "values": {"electron_frohlich_coupling": null, "electron_polaron_binding_meV": null, "electron_polaron_mass_m_e": null, "hole_frohlich_coupling": null, "hole_polaron_binding_meV": null, "hole_polaron_mass_m_e": null, "mean_longitudinal_polar_phonon_meV": null}, "structure": {"cell": {"a": 6.03, "b": 9.663, "c": 17.235}, "sites": [["Cs", "2a", 0, 0, 0], ["Cs", "4h", 0, 0.2093, 0.5], ["Cs", "8l", 0, 0.2801, 0.1687], ["Au", "2d", 0.5, 0, 0.5], ["Au", "4i", 0, 0, 0.3133], ["Au", "4j", 0.5, 0, 0.1467], ["O", "4g", 0, 0.2918, 0]], "relaxed_in": "r²SCAN", "starting_structure": "a measured one from the Crystallography Open Database"}, "ground_state": {"method": "r²SCAN", "program": "dft", "energy_above_hull_meV_per_atom": 0, "magnetic_order": "none"}, "notes_on_the_results": {"notes": ["A polar vibration is so soft that the coupling depends on small errors in the forces. The lowest polar one lies at 18 cm⁻¹, and its kinetic energy is 79% Au and 21% Cs. Adding (2.5 meV)² to the square of each vibration's energy changes the coupling by more than our limit of 8%.", "ε∞ is 4.23 and ε₀ is 9.78, and 1/ε∞ − 1/ε₀, as a mean over directions, is 0.134. The longitudinal polar modes that screen most lie between 5 and 35 meV. One mean stands for them only roughly. Of all this, only ε∞ counts as a value.", "Electrons, at the zone-boundary point k = (0, 0, 1): the conductivity mass is 0.40, and α uses ⟨√m⟩² = 0.41. Summed over the polar modes, α is 3.13, and with a mean phonon of 12 meV the length √(ħ/2mω) is 27.9 Å. The polaron is bound by 38.8 meV, and its mass is 0.80. Another valley at a point near k = (0.55, 0, 0), 0.06 eV further from the gap, is left out. None of these numbers for the electrons counts as a value, since they rest on that soft vibration.", "Holes, at the zone-boundary point k = (0, 0.5, 0.5): the conductivity mass is 2.2, and α uses ⟨√m⟩² = 3.1. Summed over the polar modes, α is 8.28, and with a mean phonon of 12 meV the length √(ħ/2mω) is 9.9 Å. The polaron is bound by 125 meV, and its mass is 1100. With the band's anisotropy, the coupling is taken to add to the polaron's mass as α = 13.47 would in a round band. By direction and band, the masses run from about 0.94 to 48 or more, so one mass stands for them only roughly. The polaron's binding and mass are unsure, since so strongly coupled a carrier may well trap itself and hop, which a large polaron's model doesn't describe. None of these numbers for the holes counts as a value, since they rest on that soft vibration.", "The lowest vibration at Γ, at 18 cm⁻¹, is too near zero to tell whether the crystal would distort.", "With so narrow a calculated gap, ε∞ and a light band's mass can be far off, and the polarons' values with them."]}, "run_times": {"this_property": ["r²SCAN DFPT Γ-point phonons, permittivity and Born charges with their ground state (14 atoms, 48 k-points, further k-points of its own for the field's response): 1.9 min on 16 vCPUs (AMD EPYC).", "r²SCAN single point with band energies, 2 runs (14 atoms, 24 k-points): 10 s (bands at 56 k-points) and 30 s (bands at 105 k-points) on 16 vCPUs.", "r²SCAN single point with band energies, 2 runs (14 atoms, 24 k-points, bands at 10 k-points): 19 to 25 s each on 4 vCPUs (Intel Xeon).", "Together these used 44 vCPU-minutes."]}}